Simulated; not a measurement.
{"material": "amorphous Ge₂₂As₁₁Sb₅Te₆₂", "family": "selector and phase-change alloys", "design": {"base": "Te", "second": "Ge", "second_percent": 22, "third": "As", "third_percent": 11, "fourth": "Sb", "fourth_percent": 5}, "nominal_atomic_percent": {"As": 11.0, "Ge": 22.0, "Sb": 5.0, "Te": 62.0}, "method": "One cell of this glass, which learned potentials quenched from the melt and DFT then relaxed. One cell's values scatter about the glass's. The melts were cooled under a load, which was chosen to bring six trial glasses near their measured densities. So fast a quench leaves more disorder than a real glass has, and the composition may really crystallise or unmix. VASP then calculated the cells in r²SCAN+rVV10 at one k-point, without spin. A cell counts as relaxed if no force is over 0.15 eV/Å. A learned potential proposes how the ions follow a strain or a field, and directions in which it slides are pinned. That can leave one cell's modulus a fifth too high. The moduli are Voigt's averages, an upper bound. Neighbours are counted within 0.4 Å of the sum of their covalent radii but not across four-membered rings, and their means are over the atoms. The mean bond length averages each kind of bond's median. The formation energy is from the elements' crystals and molecules, whose runs had their own cutoff and k-meshes, with no correction. The electrons' responses are plain r²SCAN's. The spectrum is of independent electrons on a finer mesh, with the empty bands raised by HSE06's shift. Tauc's line is fitted where α is 100,000 to 400,000 per cm. The index is at 1550 nm, from that spectrum alone. The index leaves out the defects' absorption, below the Tauc gap or under 0.25 eV in r²SCAN. A nearly gapless cell's index can be a fifth from the others'.", "check_against_measurements": {"summary": "Against measurements on chalcogenide films and glasses, this method's mean error, and its root-mean-square error in a change, were: density 3% low and 4% (32 cases, and 1 with no value); Young's modulus 14% low and 20% (32 cases); index 7% high and 11% (18 cases); dielectric constant κ 4% high and 24% (8 cases, and 2 with no value); Tauc gap 22% low and 29% (27 cases). Over amorphous materials of all sorts, they were 1% high and 2% for 50 bond lengths, and 1% high and 13% for 53 coordination numbers. Between like materials the Tauc gap did no better than predicting no change. There were too few cases to judge dielectric constant κ. No formation energy or thermal conductivity was compared.", "properties": {"density": {"bar": "met", "least_change_taken_as_resolved": "10%"}, "Young's modulus": {"bar": "missed, with an error in a change of 20%, against a bar of 13% and 44% for predicting no change", "least_change_taken_as_resolved": "22%"}, "refractive index": {"bar": "missed, with an error in a change of 11%, against a bar of 3.5% and 22% for predicting no change", "least_change_taken_as_resolved": "13%"}, "mean bond length": {"bar": "missed, with an error in a change of 2.7% among films, against a bar of 2% and 22% for predicting no change", "least_change_taken_as_resolved": "4%"}, "mean coordination number": {"bar": "missed, with an error in a change of 13% (15% among films), against a bar of 10% and 69% for predicting no change", "least_change_taken_as_resolved": "17%"}}, "failed": {"Tauc gap, between like materials": "an error in a change of 29%, against a bar of 9% and 24% for predicting no change"}}, "atoms_in_the_cell": {"As": 11, "Ge": 22, "Sb": 5, "Te": 62}, "density_g_per_cm3": 5.397, "youngs_modulus_gpa": 22.995, "mean_coordination": 2.72, "mean_bond_length_angstrom": 2.709, "formation_energy_ev_per_atom": 0.065, "static_dielectric_constant": 26.226, "refractive_index": 4.385, "tauc_gap_ev": 0.74, "bulk_modulus_gpa": 16.127, "shear_modulus_gpa": 9.108, "electronic_dielectric_constant": 15.377, "hse06_gap_between_levels_at_gamma_ev": 0.803, "failures": [], "structure_from_the_learned_potential": {"cubic_cell_side_angstrom": 14.816, "positions_angstrom": {"As": [[1.129, 3.736, 2.949], [12.114, 5.543, 9.563], [4.652, 3.665, 9.46], [14.758, 8.119, 14.148], [10.427, 14.725, 1.324], [7.966, 10.826, 6.08], [9.24, 11.957, 4.273], [5.145, 3.691, 3.893], [13.377, 2.698, 0.522], [7.482, 12.479, 2.626], [2.708, 4.821, 8.481]], "Ge": [[12.831, 1.242, 9.178], [10.548, 14.213, 11.084], [8.172, 7.677, 4.874], [11.379, 7.23, 13.025], [0.895, 6.147, 0.444], [9.313, 9.652, 13.081], [8.586, 4.717, 1.939], [11.1, 2.25, 1.363], [2.939, 4.609, 12.021], [1.752, 12.812, 8.845], [8.504, 8.374, 2.456], [3.212, 13.691, 12.737], [14.082, 3.356, 6.815], [8.217, 0.012, 2.439], [6.112, 5.42, 10.402], [2.96, 2.363, 10.804], [0.447, 9.632, 1.185], [8.808, 3.547, 4.107], [2.335, 10.67, 4.682], [1.148, 12.763, 1.276], [4.647, 0.395, 9.046], [3.989, 6.515, 7.313]], "Sb": [[4.402, 4.204, 1.351], [14.385, 12.411, 12.181], [11.173, 0.654, 5.546], [6.614, 12.818, 11.62], [4.225, 14.502, 2.44]], "Te": [[13.58, 0.681, 13.505], [5.509, 12.797, 8.044], [8.462, 4.321, 10.476], [12.749, 5.25, 12.212], [12.06, 4.957, 6.53], [9.828, 11.343, 0.262], [1.338, 4.315, 5.529], [14.496, 3.342, 9.382], [7.887, 1.153, 4.815], [13.679, 11.659, 0.686], [13.926, 0.788, 6.336], [10.971, 12.899, 7.139], [2.271, 8.473, 7.234], [3.162, 6.781, 1.478], [1.265, 3.986, 13.889], [9.679, 6.632, 9.529], [11.435, 3.216, 3.816], [10.363, 6.467, 2.643], [11.596, 9.48, 11.705], [12.015, 13.88, 3.189], [9.4, 3.475, 14.637], [1.544, 13.184, 3.776], [5.636, 2.373, 7.464], [14.65, 6.961, 6.948], [1.985, 6.42, 10.418], [10.561, 10.119, 2.948], [0.416, 9.025, 3.681], [5.231, 5.651, 12.828], [4.21, 6.045, 4.751], [4.288, 10.091, 2.86], [6.827, 1.028, 11.02], [4.508, 1.313, 12.745], [6.385, 1.161, 1.015], [7.903, 11.846, 9.271], [14.653, 11.049, 8.195], [1.1, 10.182, 11.284], [12.438, 7.807, 0.531], [3.39, 1.724, 4.255], [13.064, 7.984, 9.064], [5.77, 13.228, 4.478], [9.732, 8.951, 6.554], [1.771, 0.096, 14.75], [10.594, 2.559, 8.133], [3.491, 11.241, 9.971], [8.886, 7.132, 13.656], [2.798, 14.237, 7.004], [8.13, 5.221, 5.974], [1.004, 14.433, 10.769], [5.939, 9.912, 14.544], [13.233, 11.822, 5.912], [5.941, 9.165, 5.438], [14.452, 1.562, 2.657], [6.888, 9.897, 11.911], [12.329, 12.553, 10.071], [9.11, 0.229, 8.999], [6.057, 7.387, 8.664], [5.681, 12.713, 14.703], [6.496, 6.133, 1.462], [11.481, 1.717, 11.868], [2.714, 10.772, 0.499], [8.938, 13.504, 13.082], [14.01, 5.426, 2.283]]}}, "structure_relaxed_by_dft": {"cubic_cell_side_angstrom": 14.988, "positions_angstrom": {"As": [[1.084, 3.771, 2.969], [12.331, 5.592, 9.765], [4.737, 3.632, 9.612], [0.129, 8.276, 14.397], [10.497, 0.118, 1.171], [8.118, 10.924, 6.349], [9.402, 12.073, 4.494], [5.218, 3.897, 4.111], [13.55, 2.771, 0.488], [7.615, 12.815, 2.488], [2.795, 4.76, 8.595]], "Ge": [[12.855, 1.232, 9.247], [10.718, 14.33, 11.092], [8.234, 7.728, 5.049], [11.702, 7.379, 13.171], [0.94, 6.184, 0.451], [9.529, 9.734, 13.388], [8.718, 4.853, 1.928], [11.243, 2.423, 1.354], [3.014, 4.558, 12.158], [1.621, 13.032, 8.817], [8.656, 8.433, 2.654], [2.872, 13.785, 12.733], [14.167, 3.307, 6.899], [8.318, 0.226, 2.325], [6.254, 5.381, 10.562], [2.977, 2.298, 10.912], [0.619, 9.776, 1.311], [8.897, 3.64, 4.085], [2.514, 10.969, 4.883], [1.234, 12.954, 1.39], [4.565, 0.391, 9.083], [4.067, 6.534, 7.506]], "Sb": [[4.518, 4.383, 1.542], [14.171, 12.384, 12.016], [11.214, 0.696, 5.496], [6.705, 12.961, 11.832], [4.275, 14.918, 2.466]], "Te": [[13.825, 0.715, 13.691], [5.448, 12.973, 8.032], [8.601, 4.331, 10.809], [13.133, 5.422, 12.381], [12.083, 4.85, 6.692], [10.077, 11.549, 0.314], [1.195, 4.344, 5.57], [14.609, 3.293, 9.485], [7.929, 1.247, 4.742], [13.981, 11.762, 0.788], [13.971, 0.73, 6.343], [11.036, 12.654, 6.576], [2.276, 8.478, 7.358], [3.156, 6.897, 1.559], [1.355, 3.997, 14.071], [9.833, 6.564, 9.683], [11.561, 3.318, 3.884], [10.534, 6.557, 2.764], [11.639, 9.627, 11.772], [11.911, 14.067, 3.059], [9.559, 3.652, 14.758], [1.684, 13.431, 3.897], [5.626, 2.371, 7.542], [14.865, 6.951, 7.121], [1.974, 6.321, 10.538], [10.694, 10.27, 3.072], [0.599, 9.272, 3.883], [5.301, 5.612, 12.959], [4.124, 6.185, 4.897], [4.484, 10.227, 3.123], [6.895, 0.858, 11.091], [4.425, 1.095, 12.83], [6.436, 1.338, 0.922], [7.676, 11.839, 9.414], [14.79, 11.136, 8.041], [0.904, 10.385, 11.046], [12.749, 8.069, 0.481], [3.438, 1.892, 4.336], [13.155, 8.036, 9.151], [5.893, 13.526, 4.365], [9.709, 8.925, 6.879], [1.679, 0.087, 14.904], [10.636, 2.6, 8.145], [3.489, 11.569, 9.889], [9.221, 7.185, 13.908], [2.697, 14.589, 7.065], [8.134, 5.238, 6.006], [0.777, 14.566, 10.911], [6.27, 10.106, 0.128], [13.436, 11.352, 5.518], [6.031, 9.331, 5.609], [14.573, 1.611, 2.627], [7.032, 9.962, 12.462], [12.364, 12.699, 9.773], [9.135, 0.217, 9.155], [6.204, 7.36, 8.84], [6.109, 12.955, 0.216], [6.633, 6.318, 1.438], [11.647, 1.656, 11.958], [2.873, 10.972, 0.684], [9.195, 13.503, 13.138], [14.169, 5.509, 2.26]]}}, "run_times": ["melt and quench on a learned NEP in LAMMPS, and an anneal on PET-MAD-S 1.6, 6 runs (100 atoms): 812 to 1,112 s each on 4 vCPUs (AMD EPYC).", "r²SCAN+rVV10 relaxation in VASP, 6 runs (100 atoms): 1,222 to 2,436 s each on 16 vCPUs (AMD EPYC).", "r²SCAN response to a field in VASP, with no result: 93 s on 16 vCPUs (AMD EPYC).", "r²SCAN+rVV10 elastic constants in VASP, 6 runs (100 atoms): 1,032 to 1,799 s each on 16 vCPUs (AMD EPYC, Intel Xeon).", "HSE06 levels in VASP, 4 runs (100 atoms): 100 to 331 s each on 16 vCPUs (AMD EPYC).", "r²SCAN optical spectrum in VASP, 4 runs (100 atoms): 520 to 727 s each on 16 vCPUs (AMD EPYC, Intel Xeon).", "r²SCAN response to a field in VASP, 3 runs (100 atoms): 2,037 to 3,729 s each on 16 vCPUs (AMD EPYC, Intel Xeon).", "r²SCAN+rVV10 force constants in VASP, 3 runs (100 atoms): 577 to 1,121 s each on 16 vCPUs (AMD EPYC, Intel Xeon)."]}